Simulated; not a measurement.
{"formula": "Sr2YCu2CoO7", "space_group": "Fmmm", "property": "Bader charges", "method": {"name": "r²SCAN+U (U = 3 eV on Cu and 2.3 eV on Co), with Bader's analysis of the density", "program": "our DFT code", "known_error": "In our tests on over 100 crystals, our DFT code's and VASP's mean charges of an element differed by 0.01 e in the median, and by about 0.3 e at most, in perchlorates, where our DFT code's match a calculation with all the electrons."}, "notes": ["A Bader charge is not an oxidation state: in a salt it's usually smaller, and in an alloy it also counts how the atoms share the space.", "Our own script averages the atoms' charges, and gives any maximum of the density on a bond between two like atoms of a non-metal or metalloid to those atoms.", "The remaining notes are on the crystal's structure and ground state.", "In our tests on ten oxides and oxychlorides of divalent Cu, the gap in r²SCAN with a U missed measured ones by 0.4 eV on average, and was from 1.0 too narrow to 0.4 too wide.", "r²SCAN+U can choose the wrong magnetic order, or give one to a crystal that really has none.", "Where Cu is beyond divalent, the gap and the moments can be false: r²SCAN with a U gave both to LaCuO₃, whose films are paramagnetic metals (Wang et al., arXiv:2504.07369, 2025)."], "structure": {"cell": {"a": 7.648, "b": 7.693, "c": 22.888}, "sites": [["Sr", "16m", 0, 0.2396, 0.0994], ["Y", "8c", 0, 0.25, 0.25], ["Cu", "16n", 0.2493, 0, 0.3224], ["Co", "8g", 0.3108, 0, 0], ["O", "8h", 0, 0.3283, 0], ["O", "8i", 0, 0, 0.1884], ["O", "8i", 0, 0, 0.3139], ["O", "16j", 0.25, 0.25, 0.1868], ["O", "16n", 0.2322, 0, 0.0749]], "relaxed_in": "r²SCAN+U (U = 3 eV on Cu and 2.3 eV on Co)", "starting_structure": "a calculated one from the Alexandria database"}, "values": {"mean_charges_e": {"Sr": 1.61, "Y": 2.24, "Cu": 1.1, "Co": 1.54, "O": -1.32}, "mean_basin_volumes_Å3": {"Sr": 16.3, "Y": 11.8, "Cu": 9.6, "Co": 10.8, "O": 13.4}}, "ground_state": {"method": "r²SCAN+U", "program": "our DFT code", "energy_above_hull_meV_per_atom": 12, "magnetic_order": "ferrimagnetic"}, "run_times": {"this_property": ["Our DFT code, r²SCAN+U single point with Bader charges (26 atoms, 135 k-points, spin-polarised): 81 s on 16 vCPUs (AMD EPYC)."]}}